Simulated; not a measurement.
{"formula": "Au6Zn7", "space_group": "R-3m", "property": "Mössbauer parameters", "of": {"nucleus": "197Au"}, "method": {"name": "r²SCAN", "program": "dft", "known_error": "Those of linear gold(I) were 11 to 38% too small, and those of square-planar gold(III) up to 1.9 mm/s off, most of all where the measured one is near zero."}, "notes": ["Spin–orbit coupling is left out, which can move the gradients at and beside Au. In our tests it moved some heavy elements' by next to nothing, and Bi's in Bi₂Se₃ by over half."], "caution": "Some of these results are doubtful; see the notes after them.", "values": {"sites": {"Au1": {"isomer_shift_mm_per_s": null, "quadrupole_splitting_mm_per_s": -0.65, "Vzz_1e21_V_per_m2": -6.11, "asymmetry": 0, "Vzz_axis": "along c"}, "Au2": {"isomer_shift_mm_per_s": null, "quadrupole_splitting_mm_per_s": -0.66, "Vzz_1e21_V_per_m2": -6.26, "asymmetry": 0, "Vzz_axis": "along c (towards a neighbouring Au)"}, "Au3": {"isomer_shift_mm_per_s": null, "quadrupole_splitting_mm_per_s": -0.54, "Vzz_1e21_V_per_m2": -5.05, "asymmetry": 0, "Vzz_axis": "along c (towards a neighbouring Au)"}}}, "structure": {"cell": {"a": 5.152, "c": 26.495}, "sites": [["Au", "6c", 0, 0, 0.1681], ["Au", "6c", 0, 0, 0.3381], ["Au", "6c", 0, 0, 0.4474], ["Zn", "3a", 0, 0, 0], ["Zn", "18h", 0.1672, 0.8328, 0.7466]], "relaxed_in": "r²SCAN", "starting_structure": "a calculated one from the Alexandria database"}, "ground_state": {"method": "r²SCAN", "program": "dft", "energy_above_hull_meV_per_atom": 85, "magnetic_order": "none"}, "notes_on_the_results": {"notes": ["The parameters are for atoms at rest. Velocities are for the γ ray of 77.3 keV. The splitting has the sign of eQVzz, for the ground level's tabulated quadrupole moment Q of +547 mb (Stone, IAEA, INDC(NDS)-0833, 2021). A site's number counts its element's sites in the structure's order.", "At Au1 the isomer shift comes out as +0.08 mm/s.", "At Au2 the isomer shift comes out as +0.66 mm/s.", "At Au2, a coarser mesh of k-points changes the quadrupole splitting by 0.05 mm/s.", "At Au3 the isomer shift comes out as +1.57 mm/s.", "By Löwdin's projections in the DFT code, Au1's d orbitals hold 9.80 electrons, and dxy + dx²−y² − (dxz + dyz)/2 − dz² is +0.03, with z along the axis of Vzz; Au2's d orbitals hold 9.79 electrons, and dxy + dx²−y² − (dxz + dyz)/2 − dz² is +0.02, with z along the axis of Vzz; Au3's d orbitals hold 9.79 electrons, and dxy + dx²−y² − (dxz + dyz)/2 − dz² is +0.01, with z along the axis of Vzz. These counts move charge from anions to cations, so they compare only between sites with like neighbours, and to about 0.03 electron. A positive imbalance makes Vzz more positive, but uneven p orbitals, which aren't counted, often outweigh it.", "The isomer shift is against a source in Pt, from the density at the nucleus by a straight line that is fitted to the measured shifts of 12 sites. It misses those by nearly a fifth of their range, so the shift isn't given as a value."]}, "run_times": {"this_property": ["r²SCAN single point with electric field gradients (13 atoms, 1,323 k-points): 72 s on 4 vCPUs (Intel Xeon).", "r²SCAN single point with electric field gradients on a coarser k-mesh as a check (13 atoms, 500 k-points): 20 s on 4 vCPUs (Intel Xeon).", "r²SCAN single point (13 atoms, 500 k-points): 25 s on 4 vCPUs (AMD EPYC).", "Together these used 7.8 vCPU-minutes."]}}